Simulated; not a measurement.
{"formula": "Al4Sb3As", "space_group": "P-43m", "property": "point defect", "of": {"defect": "Dy on Al's site"}, "method": {"name": "HSE06 supercell at one k-point, with the atoms relaxed from where r²SCAN+rVV10 left them after a search in PBEsol, and corrected for its size, with the 4f electrons of Dy held in the core, as many as Dy³⁺ has", "program": "VASP 6.6.1, with our DFT code for the band gap and the permittivities, and pydefect 0.10.1 for the correction", "known_error": "This sort of defect wasn't checked systematically, but donors' levels deeper than 0.1 eV were 0.3 eV from measured ones on average, and anion vacancies' 0.5 eV; any level at which the 4f shell of Dy gains or loses an electron is missing, and so is any charge that needs one; those tests had no relaxation in the hybrid."}, "notes": ["Charges from +2 to −4 were calculated, in a supercell of 48 atoms whose images lie 10.5 Å apart. There, at one mean-value k-point, away from Γ, VASP relaxed 31 defect structures with PBEsol, and then, with r²SCAN+rVV10, the best at each charge that the defect held. A relaxation stops, often at its first step in the second functional, once it is predicted to gain under 4 meV more in the first or 8 meV in the second, and that gain is counted. One that runs out of steps may have up to 50 meV left. The size correction (after Kumagai and Oba) uses a static permittivity of 11.3.", "The 4f electrons of Dy are held in the core, so any band edge, level or trapping that they would bring is left out.", "An electron that might trap itself beside it wasn't sought. Only the nearest neighbours are listed, so longer bonds may be left out.", "The remaining notes are on the crystal's structure and ground state.", "Without spin–orbit coupling, a narrow gap in r²SCAN+rVV10 of a compound of Sb, Te, Hg or Tl can be too wide as well as too narrow.", "With spin–orbit coupling a gap in r²SCAN+rVV10 is usually too narrow, so it needn't be nearer the real one than the gap without."], "caution": "Some of these results are doubtful; see the notes after them.", "structure": {"cell": {"a": 6.035}, "sites": [["Al", "4e", 0.2402, 0.2402, 0.2402], ["Sb", "3c", 0, 0.5, 0.5], ["As", "1a", 0, 0, 0]], "relaxed_in": "r²SCAN+rVV10", "starting_structure": "an ordered model of a disordered alloy, made by putting other elements into a structure from the Materials Project or the Crystallography Open Database and relaxing it with the learned potential PET-OMat"}, "values": {"host_band_gap_eV": 1.44, "stable_charges": [0], "transition_levels": []}, "ground_state": {"method": "r²SCAN+rVV10", "program": "our DFT code", "energy_above_hull_meV_per_atom": 25, "magnetic_order": "none"}, "notes_on_the_results": {"notes": ["VASP then relaxed the perfect cell and seven of the defect's structures in HSE06, on the same lattice but without dispersion forces. The perfect cell's atoms moved by up to 0.01 Å, which gained 0.01 eV, and the defect's structures were given the same moves beforehand. The valence-band top is the perfect cell's highest level, moved by r²SCAN's step from its k-point to the true top. The gap of 1.44 eV is HSE06's by our DFT code on r²SCAN's structure, plus the 0.02 eV by which relaxing widened it at the cell's k-point. These values leave out spin–orbit coupling, which narrows the ground state's gap by 0.18 eV.", "With r²SCAN+rVV10, VASP also ran the states that are stable or nearly so in a larger supercell, of 96 atoms whose images lie 14.8 Å apart, but at a charge of +1, a carrier that was held in the first cell didn't stay localised there. So they all keep the first cell's energies, of which that state's is less sure than usual.", "The defect is neutral at every Fermi level, with no level found in the gap. No positive state was found to be stable in the gap (though the crossing (+1/0) lies only 0.38 eV inside the valence band). No negative state was found to be stable in the gap.", "Counting from the valence-band top, the study from r²SCAN+rVV10's energies, in HSE06's gap of 1.42 eV on r²SCAN's structure, has no level in the gap.", "At a charge of 0, it has 1 As at 2.76 Å and 3 Sb at 2.92 Å, where Al had 1 As at 2.52 Å and 3 Sb at 2.65 Å.", "At a charge of +2 it can rearrange, but the best such structure that was found misses being stable by 0.69 eV where it comes nearest: it has 1 As at 2.72 Å and 3 Sb at 2.98 to 3.01 Å, where Al had 1 As at 2.52 Å and 3 Sb at 2.65 Å, and lies 0.7 Å off the site, and one Sb atom has moved 0.8 Å away from the defect's site.", "The defect's own relaxation in HSE06 gained 0.02 eV at +2, 0.05 eV at +1, 0.01 eV at 0, 0.01 eV at −1, 0.02 eV at −2, 0.02 eV at −3 and 0.02 eV at −4."]}, "run_times": {"this_property": ["Our DFT code, r²SCAN single point, 2 runs (8 atoms): 6 s (54 k-points) and 7 s (256 k-points) on 4 vCPUs (AMD EPYC).", "Our DFT code, r²SCAN single point with band energies, 3 runs (8 atoms): from 5 s (54 k-points, bands at 4 k-points) to 6 s (5×5×5 k-mesh, bands at 4 k-points) on 4 vCPUs (AMD EPYC), summing to 17 s.", "Our DFT code, HSE06 single point with band energies (8 atoms, 5×5×5 k-mesh, bands at 1 k-point): 32 s on 16 vCPUs (AMD EPYC).", "Our DFT code, r²SCAN DFPT Γ-point phonons, permittivity and Born charges with their ground state (8 atoms, 5×5×5 k-mesh, 5×5×5 k-mesh for the density and further k-points of its own for the field's response): 25 s on 16 vCPUs (AMD EPYC).", "pydefect, finite-size charge corrections, 43 runs: 2 to 3 s each on 4 vCPUs, summing to 90 s.", "Its runs, timed or not, include those on the perfect crystal, and the semilocal search for the defect's structures."]}}